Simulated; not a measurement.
{"formula": "Mg6CdZnO8", "space_group": "P4/mmm", "property": "point defect", "of": {"defect": "Mg on Zn's site"}, "method": {"name": "HSE06 supercell at one k-point, with the atoms held where r²SCAN left them after a search in PBEsol, and corrected for its size", "program": "VASP 6.6.1, with our DFT code for the band gap and the permittivities, and pydefect 0.10.1 for the correction"}, "notes": ["Charges from +2 to −2 were calculated, in a supercell of 80 atoms whose images lie 9.6 Å apart. There, at one mean-value k-point, away from Γ, VASP relaxed 13 defect structures with PBEsol, and then, with r²SCAN, the best at each charge that the defect held. A relaxation stops, often at its first step in the second functional, once it is predicted to gain under 4 meV more in the first or 8 meV in the second, and that gain is counted. One that runs out of steps may have up to 50 meV left. The size correction (after Kumagai and Oba) uses a static permittivity of 12.9 to 15.3 by axis.", "VASP then ran HSE06 on one of the defect's structures and on the perfect cell, with the atoms held. Those are the states that were stable in r²SCAN or might become so, and the hybrid hasn't tested any other charge. The valence-band top is the perfect cell's highest level, moved by r²SCAN's step from its k-point to the true top, and the gap of 3.0 eV is HSE06's by our DFT code.", "An electron that might trap itself beside it wasn't sought. Only the nearest neighbours are listed, so longer bonds may be left out.", "The remaining notes are on the crystal's structure and ground state.", "The gap of an oxide of Zn, Cd, In or tetravalent Sn in r²SCAN is often half the real one."], "caution": "Some of these results are doubtful; see the notes after them.", "values": {"host_band_gap_eV": 2.96, "stable_charges": [0], "transition_levels": []}, "structure": {"cell": {"a": 4.32, "c": 8.57}, "sites": [["Mg", "1a", 0, 0, 0], ["Mg", "1b", 0, 0, 0.5], ["Mg", "4i", 0, 0.5, 0.2565], ["Cd", "1c", 0.5, 0.5, 0], ["Zn", "1d", 0.5, 0.5, 0.5], ["O", "2e", 0, 0.5, 0.5], ["O", "2f", 0, 0.5, 0], ["O", "2g", 0, 0, 0.25], ["O", "2h", 0.5, 0.5, 0.2651]], "relaxed_in": "r²SCAN", "starting_structure": "a calculated one from the Materials Project"}, "ground_state": {"method": "r²SCAN", "program": "our DFT code", "energy_above_hull_meV_per_atom": 79, "magnetic_order": "none"}, "notes_on_the_results": {"notes": ["The defect is neutral at every Fermi level, with no level found in the gap. No positive state was found to be stable in the gap. No negative state was found to be stable in the gap.", "Counting from the valence-band top, the study from r²SCAN's energies, in the same gap, has no level in the gap.", "At a charge of 0, it has 6 O at 2.00 to 2.12 Å, where Zn had 6 O at 2.01 to 2.16 Å.", "HSE06 often makes so wide a gap too narrow, by a few tenths of an eV or, in the widest, by over 2 eV, so levels may lie further from one edge or both than is given, and one just inside the true gap may be missed.", "Another form of this crystal is 1 meV per atom lower, so this one may be unstable to a distortion that this supercell can't hold."], "on_the_method": {"known_error": "This sort of defect wasn't checked systematically, but donors' levels deeper than 0.1 eV were 0.3 eV from measured ones on average, and anion vacancies' 0.5 eV."}}, "run_times": {"this_property": ["Our DFT code, r²SCAN single point (16 atoms, 64 k-points): 8 s on 4 vCPUs (Intel Xeon).", "Our DFT code, HSE06 single point (16 atoms, 64 k-points): 21 s on 16 vCPUs (Intel Xeon).", "Our DFT code, r²SCAN single point with band energies (16 atoms, 128 k-points, bands at 4 k-points): 10 s on 4 vCPUs (Intel Xeon).", "Our DFT code, r²SCAN DFPT Γ-point phonons, permittivity and Born charges with their ground state (16 atoms, 64 k-points, further k-points of its own for the field's response): 37 s on 16 vCPUs (AMD EPYC).", "pydefect, finite-size charge corrections, 14 runs: 2 to 4 s each on 4 vCPUs (AMD EPYC), summing to 40 s.", "Its runs, timed or not, include those on the perfect crystal, and the semilocal search for the defect's structures."]}}